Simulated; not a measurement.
{"formula": "Pt4Cu3Sb", "space_group": "I4/mmm", "property": "optical response and colour of a metal", "method": {"name": "r²SCAN", "program": "dft", "known_error": "In our tests on 21 metals, its reflectance near 633 nm missed the measured one by 4 percentage points in the median, but by 19 to 28 in copper, TiN and AuAl₂, and in an earlier test by 38 in VN."}, "notes": ["The spectrum is that of independent particles, without local fields or spin–orbit coupling. The free electrons' damping isn't calculated, but taken as 0.1 eV. The transitions between bands are smeared by 0.1 eV, and their lifetimes, which would smooth peaks and dips, are left out.", "A reflectance is a flat surface's at normal incidence, and the colour is that of its mirror reflection in daylight. They and ε are means over polarisations. The film is free-standing and has that mean ε, and the sunlight is AM1.5G. The sphere is far smaller than the wavelength, and a value for a range is a mean over photon energy.", "r²SCAN puts the filled d bands of Cu too high, so any transitions from them begin too low, in a true metal by some tenths of an eV.", "The lowest plasmon is taken as the first energy at which ε₁ rises through zero with an ε₂ under 2, or under 5 if that zero is sharp."], "values": {"unscreened_plasma_energy_of_free_electrons_eV": 6.32, "least_unscreened_plasma_energy_over_polarisations_eV": 5.76, "polarisation_of_plasmon_and_onset": "along c", "lowest_plasmon_eV": null, "interband_onset_eV": null, "reflectance_percent": {"450 nm": 55, "550 nm": 54, "633 nm": 58, "650 nm": 58}, "permittivity_at_633_nm": {"ε1": -2.7, "ε2": 21}, "interband_ε2": {"0.5 eV": 30, "0.75 eV": 18, "1 eV": 19, "1.25 eV": 22, "1.5 eV": 21, "2 eV": 20, "3 eV": 13, "5 eV": 6.5}, "plasmonic_quality_−ε1/ε2_at_633_nm": 0.13, "colour_CIELAB": {"L*": 79, "a*": 2, "b*": 0, "C*": 2}, "sunlight_absorbed_by_an_opaque_piece_percent": 38, "daylight_through_a_10_nm_film_percent": 24, "width_of_hyperbolic_range_eV": 0.0, "absorption_of_a_small_sphere_in_water_um2_per_um3": {"400 to 700 nm": 16, "700 to 1350 nm": 5.4}, "mean_interband_ε2_from_800_to_2500_nm": 21}, "structure": {"cell": {"a": 4.019, "c": 14.358}, "sites": [["Pt", "8g", 0, 0.5, 0.1296], ["Cu", "2a", 0, 0, 0], ["Cu", "4e", 0, 0, 0.2488], ["Sb", "2b", 0, 0, 0.5]], "relaxed_in": "r²SCAN", "starting_structure": "a calculated one from the Alexandria database"}, "ground_state": {"method": "r²SCAN", "program": "dft", "energy_above_hull_meV_per_atom": 23, "magnetic_order": "none"}, "notes_on_the_results": {"notes": ["The free electrons' plasma energy is 6.32 eV (5.8 across c and 7.3 along c). The plasmon is given for light polarised along c, where the crystal conducts best. That polarisation's ε₁ first rises through zero at 5.07 eV, but with an ε₂ of 5.8 that is too damped to count as a plasmon. That polarisation has no plasmon up to 24 eV.", "Up to 8 eV, the mean ε₂ of the transitions between bands has a local peak of 22 at 1.6 eV. For light polarised along c, the ε₂ of the transitions between bands is already over 1 at 0.3 eV, the lowest energy that is looked at, so no onset is given.", "At 633 nm, depending on the polarisation, it reflects 57% across c and 60% along c, a contrast of 3 points.", "The absorption of a small sphere of it in water has no strong, clear peak between 0.5 and 5 eV, but rises to 60 μm² per μm³ by 5 eV. The sphere's plasmon needs ε₁ near −3.5 and a small ε₂.", "From 1.35 eV to 1.93 eV, ε₁ is negative for one polarisation and positive for another, and that is the widest of several such stretches. But to count as hyperbolic it has to be larger in size than ε₂ in both, and no such range is 0.05 eV wide. Within that stretch it comes nearest at 1.56 eV, where ε is 3.0 + 24i across c and −14 + 20i along c."]}, "run_times": {"this_property": ["r²SCAN single point with independent-particle optics (8 atoms, 512 k-points, 131 bands, k·p interpolation between the k-points): 1.8 min on 4 vCPUs (AMD EPYC)."]}}